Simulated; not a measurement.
{"formula": "YV2Ge2", "space_group": "I4/mmm", "property": "electric field gradients and quadrupole couplings", "method": {"name": "r²SCAN", "program": "dft", "known_error": "In our tests on 74 crystals, none a known magnet or with a U, 83 quadrupole couplings lay typically 10% from the measured ones, but small ones can be far off, and in four salts with nearly degenerate d orbitals Fe's Mössbauer splittings were mostly 1.6 to 3 times too large."}, "notes": ["The gradients are for atoms at rest. Vzz is the tensor's principal value of largest size. A coupling is the size of eQVzz/h, for the isotope's tabulated quadrupole moment Q (Stone, IAEA, INDC(NDS)-0833, 2021).", "The gradients are those of the magnetic state, whose order, uneven filling of the orbitals or slight distortion can give a site a gradient or an asymmetry that the structure's symmetry forbids. Where it makes a site's atoms differ, the largest is given. An NQR line leaves out the hyperfine field of that order, which would split it."], "caution": "Some of these results are doubtful; see the notes after them.", "structure": {"cell": {"a": 3.91, "c": 11.496}, "sites": [["Y", "2a", 0, 0, 0], ["V", "4d", 0, 0.5, 0.25], ["Ge", "4e", 0, 0, 0.3907]], "relaxed_in": "r²SCAN", "starting_structure": "a calculated one from the Alexandria database"}, "values": {"sites": {"Y": {"Vzz_1e21_V_per_m2": -4.4, "asymmetry": 0.0}, "V": {"Vzz_1e21_V_per_m2": 0.63, "asymmetry": 0.0, "Vzz_axis": "along c", "isotope": "51V", "quadrupole_coupling_size_MHz": 0.793, "highest_NQR_line_MHz": 0.17}, "Ge": {"Vzz_1e21_V_per_m2": 8.0, "asymmetry": 0.0, "isotope": "73Ge", "quadrupole_coupling_size_MHz": 37.9, "highest_NQR_line_MHz": 6.32}}}, "ground_state": {"method": "r²SCAN", "program": "dft", "energy_above_hull_meV_per_atom": 15, "magnetic_order": "antiferromagnetic"}, "notes_on_the_results": {"notes": ["By Löwdin's projections, V's d orbitals hold 3.96 electrons, and dxy + dx²−y² − (dxz + dyz)/2 − dz² is +0.02, with z along the axis of Vzz. These counts move charge from anions to cations, so they compare only between sites with like neighbours, and to about 0.03 electron. A positive imbalance makes Vzz more positive, but uneven p orbitals, which aren't counted, often outweigh it.", "At Y and Ge, a coarser mesh of k-points may change the gradient by up to a quarter, or by 0.04 × 10²¹ V/m² where it is small.", "The remaining notes are on the crystal's structure and ground state.", "Only some starts reach its moments, and DFT often gives such a metal moments that the real one lacks, so this one's may not be real."]}, "run_times": {"this_property": ["r²SCAN single point with electric field gradients (5 atoms, 4,608 k-points, spin-polarised): 76 s on 16 vCPUs (AMD EPYC).", "r²SCAN single point with electric field gradients (5 atoms, 2,048 k-points, spin-polarised): 2.0 min on 4 vCPUs (AMD EPYC).", "r²SCAN single point (5 atoms, 972 k-points, spin-polarised): 63 s on 4 vCPUs (AMD EPYC).", "Together these used 32 vCPU-minutes."]}}